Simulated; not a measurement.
{"formula": "Sr3V2O7", "space_group": "I4/mmm", "property": "phonon spectrum", "method": {"name": "harmonic phonons by finite displacements in r²SCAN+U", "program": "Our DFT code for the forces and phonopy 4.13 for the interpolation, with our own scripts for the force constants and sums", "known_error": "In our tests of r²SCAN, 11 of 136 crystals with a measured structure had an imaginary mode, and in 7 crystals whose lowest mode was at 20i to 73i cm⁻¹, VASP's lay within 9 cm⁻¹ of it."}, "notes": ["Those differ slightly, which adds to the error of any difference between the runs, and can by itself fail a check.", "The force constants are from frozen waves at 5 distinct wavevectors, on a superlattice that is at least 7 Å across.", "Its magnetic state has less symmetry than its space group, as has any distortion that comes with it, which can split modes, and where it makes two kinds of one named point, the softer is listed.", "The LO–TO splitting is from Born charges and ε∞ found by perturbation theory in our DFT code with PBEsol+U, on the crystal as relaxed in PBEsol+U, with a U of 2.4 eV on V, so the longitudinal modes and the highest frequency are less sure than the rest.", "The optical frequencies at Γ are without the shift of the longitudinal modes.", "The zone's boundary is listed only where a wave doubles the cell.", "The dispersion's lines are in the reciprocal axes of the conventional cell, and run from Γ up to the wave that doubles the primitive cell. A point with * is interpolated, which is least sure for the lowest branches, and can make a real mode imaginary. At ζ = 0 the longitudinal modes have their shift for that direction. On a superlattice under 10 Å across, a low mode with * can be off by half or more, as one was in our test of HfVGe. The moments make some equivalent directions unlike. Each line is only one of those, and its indices don't say which.", "A negative frequency is an imaginary one.", "Wavevectors q are in the reciprocal axes of the conventional cell.", "The remaining notes are on the crystal's structure and ground state.", "The measured crystal that matches it was made under high pressure, and may be only metastable at normal pressure.", "r²SCAN+U can choose the wrong magnetic order, or give one to a crystal that really has none.", "A U can give moments to a compound with one d electron that really has none, as it does the metal SrVO₃, and VO₂, whose ions really pair."], "caution": "Some of these results are doubtful; see the notes after them.", "values": {"has_imaginary_modes": null, "most_imaginary_frequency_cm-1": null, "most_imaginary_at": null, "highest_frequency_cm-1": null, "optical_frequencies_at_gamma_cm-1": null, "highest_longitudinal_frequency_at_gamma_cm-1": null, "frequencies_at_zone_boundary_cm-1": null, "dispersion_cm-1": null, "density_of_states": null, "mean_frequency_cm-1": null, "zero_point_energy_meV_per_atom": null, "vibrational_entropy_J_per_K_mol_atoms": null, "isochoric_heat_capacity_J_per_K_mol_atoms": null}, "structure": {"cell": {"a": 3.917, "c": 19.705}, "sites": [["Sr", "2a", 0, 0, 0], ["Sr", "4e", 0, 0, 0.1803], ["V", "4e", 0, 0, 0.4025], ["O", "2b", 0, 0, 0.5], ["O", "4e", 0, 0, 0.3083], ["O", "8g", 0, 0.5, 0.0953]], "relaxed_in": "r²SCAN+U (U = 1 eV on V)", "starting_structure": "a measured one from the Crystallography Open Database"}, "ground_state": {"method": "r²SCAN+U", "program": "our DFT code", "energy_above_hull_meV_per_atom": 7, "magnetic_order": "antiferromagnetic", "kind_of_order_is_decided_in_this_method": false}, "notes_on_the_results": {"notes": ["There are imaginary modes at 3 of the 5 wavevectors that were calculated. The lowest calculated mode is 600i cm⁻¹ at q = (1/2, 1/2, 0). It has 98% of its kinetic energy on O. O moves furthest. So the crystal, as calculated, would distort at 0 K. But the noise in the force constants is put at 1.63 eV/Å², far above the usual. With a Hubbard U that can mean that the slightest shifts rearrange the electrons, so that the forces aren't proportional to them. The size of that frequency then means little.", "The sums over the modes don't count as values, since they need every mode to be real. With every imaginary mode, which is 8.5% of all, taken as a real one of the same size, the sums over the zone give a mean frequency of 309 cm⁻¹, a zero-point energy of 57.4 meV per atom, and at 298 K an entropy of 22.3 and a heat capacity of 20.3 J/(K·mol of atoms). The lowest gap in the spectrum runs from 672 to 685 cm⁻¹.", "With a Hubbard U, so large an imaginary mode, beside unusually noisy force constants, probably means that the electrons' calculated state is itself unstable, or nearly so, to an order of charges or orbitals that its cell or symmetry leaves out. It then doesn't show that the real crystal distorts. So none of its frequencies counts as a value.", "The forces are those of its calculated antiferromagnetic order at 0 K.", "The remaining notes are on the crystal's structure and ground state.", "The magnetic order is undecided, since a last start reached a state below the one that is given, and no other orders were tried there.", "Against the structure on which the magnetic orders were first compared, the lowest one's relaxation strains the crystal by up to 1.9% and shifts atoms by up to 0.07 Å.", "Relaxed from bonds that are long and short in turn from ion to ion, which the starting structure's symmetry forbids, the crystal reaches a state with parallel spins that lies 43 meV per V below the state that is given, with a gap of about 0.6 eV. That shifts atoms by up to 0.07 Å, and the gain includes any tilts or other moves that come with it. So it would distort, and the values are the undistorted crystal's."]}, "run_times": {"this_property": ["Our DFT code, r²SCAN+U single point, 51 runs (spin-polarised): from 1.9 min (24 atoms, 256 k-points) to 45 min (48 atoms, 128 k-points) on 16 vCPUs, summing to 13 h.", "Our DFT code, r²SCAN+U single point, 3 runs (spin-polarised): from 12 min (24 atoms, 256 k-points) to 39 min (48 atoms, 128 k-points) on 32 vCPUs, summing to 82 min.", "Our DFT code, r²SCAN+U single point, with its SCF unconverged, 4 runs (spin-polarised): from 16 min (24 atoms, 256 k-points) to 2.5 h (48 atoms, 128 k-points) on 16 vCPUs (AMD EPYC), summing to 4.8 h.", "Our DFT code, PBEsol+U single point, 4 runs (24 atoms, spin-polarised): from 10 s to 14 s (both of those: 36 k-points) on 4 vCPUs (AMD EPYC), summing to 47 s.", "Our DFT code, PBEsol+U single point, 2 runs (24 atoms, spin-polarised): 12 s (160 k-points) and 20 s (189 k-points) on 16 vCPUs.", "Our DFT code, PBEsol+U search for the lowest filling of the orbitals, 2 runs (24 atoms, 15 k-points, spin-polarised, light settings): 8 s to 2.2 min each on 4 vCPUs (AMD EPYC).", "Our DFT code, PBEsol+U relaxation (24 atoms, 72 k-points, spin-polarised, 6 steps): 16 s on 16 vCPUs (AMD EPYC).", "Our DFT code, PBEsol+U single point with band energies, 2 runs (24 atoms, 189 k-points, spin-polarised): 13 s (bands at 12 k-points) and 27 s (bands at 100 k-points) on 16 vCPUs (AMD EPYC).", "Our DFT code, PBEsol+U DFPT permittivity and Born charges with their ground state (24 atoms, 189 k-points, 320-point k-mesh for the field's response in a reduced basis, spin-polarised): 6.2 min on 32 vCPUs (AMD EPYC).", "phonopy, phonon spectrum and thermal properties from given force constants (12 atoms): 3 s on 4 vCPUs (AMD EPYC).", "phonopy, phonon density of states from given force constants (12 atoms): 2 s on 4 vCPUs (AMD EPYC).", "phonopy, phonon dispersion from given force constants (12 atoms): 2 s on 4 vCPUs (AMD EPYC).", "Together these used 334 vCPU-hours."]}}